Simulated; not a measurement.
{"formula": "La2CuZn2", "space_group": "C2/m", "property": "optical response and colour of a metal", "method": {"name": "r²SCAN", "program": "dft", "known_error": "In our tests on 21 metals, its reflectance near 633 nm missed the measured one by 4 percentage points in the median, but by 19 to 28 in copper, TiN and AuAl₂, and in an earlier test by 38 in VN."}, "notes": ["The spectrum is that of independent particles, without local fields or spin–orbit coupling. The free electrons' damping isn't calculated, but taken as 0.1 eV. The transitions between bands are smeared by 0.1 eV, and their lifetimes, which would smooth peaks and dips, are left out.", "A reflectance is a flat surface's at normal incidence, and the colour is that of its mirror reflection in daylight. They and ε are means over polarisations. The film is free-standing and has that mean ε, and the sunlight is AM1.5G. The sphere is far smaller than the wavelength, and a value for a range is a mean over photon energy.", "r²SCAN puts the filled d bands of Cu too high, so any transitions from them begin too low, in a true metal by some tenths of an eV. r²SCAN misplaces the f levels of La, so the transitions from or to them are unreliable.", "The lowest plasmon is taken as the first energy at which ε₁ rises through zero with an ε₂ under 2, or under 5 if that zero is sharp. The strongest peak of energy loss can lie far higher. Over 8 eV ε₁ often grazes zero, so the plasmon can be many eV wide, and another zero could have counted. Its energy hasn't been tested against measurement."], "structure": {"cell": {"a": 10.121, "b": 4.656, "c": 11.032, "beta": 116.94}, "sites": [["La", "4i", 0.0172, 0, 0.3377], ["La", "4i", 0.2113, 0, 0.1127], ["Cu", "4i", 0.2735, 0, 0.6482], ["Zn", "4i", 0.3525, 0, 0.4413], ["Zn", "4i", 0.4876, 0, 0.8825]], "relaxed_in": "r²SCAN", "starting_structure": "a calculated one from the Alexandria database"}, "values": {"unscreened_plasma_energy_of_free_electrons_eV": 2.84, "least_unscreened_plasma_energy_over_polarisations_eV": 2.54, "polarisation_of_plasmon_and_onset": "in the direction in which the crystal conducts best", "lowest_plasmon_eV": 12.13, "interband_onset_eV": null, "reflectance_percent": {"450 nm": 60, "550 nm": 64, "633 nm": 63, "650 nm": 63}, "permittivity_at_633_nm": {"ε1": -8.6, "ε2": 20}, "interband_ε2": {"0.5 eV": 84, "0.75 eV": 63, "1 eV": 46, "1.25 eV": 37, "1.5 eV": 30, "2 eV": 20, "3 eV": 8.1, "5 eV": 5.3}, "plasmonic_quality_−ε1/ε2_at_633_nm": 0.42, "colour_CIELAB": {"L*": 84, "a*": -2, "b*": 3, "C*": 4}, "sunlight_absorbed_by_an_opaque_piece_percent": 35, "daylight_through_a_10_nm_film_percent": 24, "width_of_hyperbolic_range_eV": 0.0, "absorption_of_a_small_sphere_in_water_um2_per_um3": {"400 to 700 nm": 21, "700 to 1350 nm": 4.4}, "mean_interband_ε2_from_800_to_2500_nm": 50}, "ground_state": {"method": "r²SCAN", "program": "dft", "energy_above_hull_meV_per_atom": 18, "magnetic_order": "none"}, "notes_on_the_results": {"notes": ["The free electrons' plasma energy is 2.84 eV (3.0 along b, 2.9 nearly perpendicular to the bc plane and 2.5 at 10° from c). The plasmon is given for light polarised in the direction in which the crystal conducts best. With the transitions between bands, the lowest plasmon lies at 12.13 eV, where that polarisation's ε₁ rises through zero and ε₂, with the free electrons' part, is 0.45.", "For light polarised in the direction in which the crystal conducts best, the ε₂ of the transitions between bands is already over 1 at 0.3 eV, the lowest energy that is looked at, so no onset is given. A clear window, in which it stays under 1 just above the plasmon, is looked for only where the plasmon lies under 5 eV.", "At 633 nm, depending on the polarisation, the reflectance runs from 60 to 66%, a contrast of 6 points.", "The absorption of a small sphere of it in water has no strong, clear peak between 0.5 and 5 eV, but rises to 99 μm² per μm³ by 5 eV. The sphere's plasmon needs ε₁ near −3.5 and a small ε₂.", "From 0.36 eV to 0.66 eV, ε₁ is negative for one polarisation and positive for another. But to count as hyperbolic it has to be larger in size than ε₂ in both, and no such range is 0.05 eV wide. Within that stretch it comes nearest at 0.48 eV, where ε is −25 + 86i along b and 7.7 + 90i at 5° from c."]}, "run_times": {"this_property": ["r²SCAN single point with independent-particle optics (10 atoms, 288 k-points, 144-point k-mesh for the optics, 180 bands, k·p interpolation between the k-points): 59 s on 16 vCPUs (AMD EPYC)."]}}